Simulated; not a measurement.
{"formula": "BaPtSb", "space_group": "P-6m2", "property": "phonon-limited electrical resistivity", "method": {"name": "Harmonic phonons and their coupling to the electrons by linear response in PBEsol, with spin–orbit coupling, and then the Boltzmann equation, whose result our own script scales to the converged plasma energy", "program": "dft", "known_error": "In our tests on 16 heavy metals it gave 0.6 to 1.3 times the measured resistivities, and typically 0.85 times."}, "notes": ["The mesh of phonons stands for a supercell 14 Å wide. The electrons' smearing of 0.4 eV, with which the phonons were calculated, can hide a weak charge-density wave. For the sums over the Fermi surface, the phonons and their coupling were interpolated onto a much denser mesh.", "The resistivity that is given without an axis is the inverse of the conductivity's mean over directions, the mean free path is a mean too, and the plasma energy a root mean square.", "In our tests on 19 superconductors, which were without spin–orbit coupling, λ in PBEsol missed the value inferred from experiment by a factor of 1.4 on average.", "It's in PBEsol since the DFT code's linear response in r²SCAN doesn't take spin–orbit coupling."], "caution": "Some of these results are doubtful; see the notes after them.", "values": {"resistivity_300K_microohm_cm": 56, "resistivity_by_axis_300K_microohm_cm": {"a": 39, "c": 410}, "resistivity_rise_300K_percent_per_K": 0.34, "resistivity_77K_microohm_cm": 13, "resistivity_of_8nm_wire_along_best_of_three_axes_300K_microohm_cm": 50, "current_weighted_mean_free_path_300K_nm": 3.2, "drude_lifetime_300K_fs": 5.0, "electronic_thermal_conductivity_by_wiedemann_franz_300K_W_per_m_K": 13, "plasma_energy_eV": 4.2, "plasma_energy_by_axis_eV": {"a": 5.0, "c": 1.7}, "root_mean_square_fermi_speed_1e6_m_per_s": 0.5, "states_of_both_spins_at_fermi_level_per_eV_per_atom": 0.76, "electron_phonon_coupling_lambda": 0.87, "transport_electron_phonon_coupling": 0.92, "phonon_energy_below_which_half_of_the_transport_coupling_lies_meV": 6.2, "phonon_energy_below_which_half_of_the_resistivity_at_77K_lies_meV": 6.1}, "structure": {"cell": {"a": 4.554, "c": 4.896}, "sites": [["Ba", "1a", 0, 0, 0], ["Pt", "1d", "1/3", "2/3", 0.5], ["Sb", "1f", "2/3", "1/3", 0.5]], "relaxed_in": "r²SCAN+rVV10", "starting_structure": "a calculated one from the Materials Project"}, "ground_state": {"method": "r²SCAN+rVV10", "program": "dft", "energy_above_hull_meV_per_atom": 0, "magnetic_order": "none"}, "notes_on_the_results": {"notes": ["The values aren't for the structure given, but for the one to which it relaxes again in PBEsol without dispersion forces or spin–orbit coupling, where its volume is 1.8% smaller.", "The density of states is averaged over much less than 0.1 eV, and a mean over that range differs from it.", "In μΩ cm, the resistivity is 1207 times the transport coupling, λ_tr, over the square of the plasma energy in eV, times 0.99 for how fully 300 K excites the phonons, and times 0.89 for the rest: the current favours the states that scatter least, and the bands change within kT of the Fermi level. The rise with temperature and the value at 77 K are by Ziman's formula, which at 77 K lay 10 to 80% above the full Boltzmann equation in our tests.", "The wire is a square one along a, the best of three directions at right angles, whose walls scatter every electron diffusely. Wires in other directions may differ: in our two tests on cubic metals, they gave up to 7% more in NiAl, and about twice as much in ReO₃.", "The mean free path isn't scaled to the converged plasma energy, and its convergence with the mesh for the Fermi surface wasn't checked. With an eighth of the points on the mesh for the Fermi surface, the resistivity comes out 8% higher, and changes by up to 8% along single directions, and the wire's differs by 2%. That is usually mostly the coarser mesh's own error, and no error bar. The full mesh's density of states is within 3% of the converged one. The phonons' own mesh wasn't refined. The phonons were calculated directly at none of the wavevectors that would double the primitive cell, so an instability there could be missed.", "The remaining notes are on the crystal's structure and ground state.", "Only estimates put some other structures of this formula higher, so one may still be lower. They rest partly on a stored DFT result in the DFT code's r²SCAN, shifted by a fit to the scale of the DFT code's r²SCAN+rVV10, and partly on a structure that a learned potential relaxed, and DFT didn't."]}, "run_times": {"this_property": ["PBEsol single point (3 atoms, 5×5×5 k-mesh): 4 s on 4 vCPUs (AMD EPYC).", "PBEsol relaxation, 2 runs (3 atoms, 5 steps): 9 s (8×8×8 k-mesh) and 17 s (3,150 k-points) on 4 vCPUs (AMD EPYC).", "PBEsol+SOC DFPT electron–phonon coupling with its ground state, Boltzmann resistivity and Eliashberg equations (3 atoms, 9×9×9 k-mesh, 3×3×3 q-mesh, 22×22×22 fine k- and q-mesh): 23 min on 60 vCPUs (Intel Xeon).", "Together these used 23 vCPU-hours."]}}